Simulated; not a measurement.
{"formula": "C32H28Cl4CuN6O2", "space_group": "P-1", "property": "refractive index and optical absorption", "method": {"name": "r²SCAN+rVV10 by independent particles, moved to HSE06's gap, without excitons, local fields, phonons or spin–orbit coupling", "program": "dft", "known_error": "We have no test on magnets, and in our tests on 54 other crystals with direct gaps over 1.2 eV, it missed the refractive index measured below the gap by 3% on average."}, "notes": ["In a magnet one shift for all transitions is crude, and those within an ion's own shell, which colour many such crystals, are missing. Local fields, which are strong in a molecule or a molecular ion, would lower the index most along its bonds, and can halve the birefringence, though they hardly changed a carbonate's.", "The onsets share the error of HSE06's gap. In our tests on nine magnetic oxides of copper, HSE06's gap was always wider than the measured one, by 1.4 eV on average.", "Coordinates of k are in the reciprocal axes of the conventional cell.", "The remaining notes are on the crystal's structure and ground state.", "Without a U, the gap in r²SCAN+rVV10 of a compound with moments on an open d shell can be several times too narrow.", "r²SCAN+rVV10 can choose the wrong magnetic order, or give one to a crystal that really has none."], "caution": "Some of these results are doubtful; see the notes after them.", "structure": {"cell": {"a": 7.015, "b": 8.255, "c": 14.151, "alpha": 73.52, "beta": 80.69, "gamma": 80.25}, "sites": [["N", "2i", 0.0663, 0.2282, 0.112], ["N", "2i", 0.1143, 0.1772, 0.031], ["N", "2i", 0.1524, 0.3668, 0.0966], ["H", "2i", -0.0037, 0.4216, 0.2218], ["H", "2i", 0.0795, 0.9283, 0.4103], ["H", "2i", 0.1065, 0.8828, 0.2418], ["H", "2i", 0.1126, 0.5905, 0.1384], ["H", "2i", 0.1464, 0.5586, 0.3334], ["H", "2i", 0.2346, 0.0952, 0.4791], ["H", "2i", 0.2382, 0.7933, 0.7502], ["H", "2i", 0.328, 0.5182, 0.979], ["H", "2i", 0.3639, 0.3584, 0.8141], ["H", "2i", 0.4328, 0.1413, 0.8779], ["H", "2i", 0.4194, 0.5151, 0.4312], ["H", "2i", 0.4948, 0.1945, 0.7074], ["H", "2i", 0.521, 0.1494, 0.5411], ["H", "2i", 0.4907, 0.25, 0.1521], ["Cu", "1a", 0, 0, 0], ["C", "2i", 0.0289, 0.1253, 0.7088], ["C", "2i", 0.0459, 0.0999, 0.615], ["C", "2i", 0.1307, 0.4539, 0.1742], ["C", "2i", 0.1897, 0.1629, 0.7414], ["C", "2i", 0.2222, 0.111, 0.5534], ["C", "2i", 0.2311, 0.2809, 0.9635], ["C", "2i", 0.2545, 0.4062, 0.0054], ["C", "2i", 0.2814, 0.4824, 0.3144], ["C", "2i", 0.2998, 0.4108, 0.2345], ["C", "2i", 0.3119, 0.2451, 0.8669], ["C", "2i", 0.3684, 0.1688, 0.682], ["C", "2i", 0.3826, 0.1431, 0.5879], ["C", "2i", 0.3723, 0.7153, 0.7323], ["C", "2i", 0.3924, 0.6382, 0.6555], ["C", "2i", 0.4345, 0.4585, 0.3697], ["C", "2i", 0.4722, 0.31, 0.2126], ["O", "2i", 0.1562, 0.1945, 0.8326], ["Cl", "2i", 0.1966, 0.6603, 0.5889], ["Cl", "2i", 0.2929, 0.8302, 0.0091]], "relaxed_in": "r²SCAN+rVV10", "starting_structure": "a measured one from the Crystallography Open Database"}, "values": {"refractive_index_at_long_wavelengths": 1.73, "electronic_permittivity": 2.99, "refractive_index_at_589_nm": 1.76, "refractive_index_at_589_nm_by_polarisation": {"at 35° from b": 1.6, "at 27° from a": 1.81, "at 24° from c": 1.86}, "birefringence_at_long_wavelengths": 0.241, "birefringence_at_589_nm": 0.26, "abbe_number": 31, "onset_of_direct_absorption_at_1_per_μm_eV": 4.27, "onset_above_band_gap_eV": 1.01, "onset_of_direct_absorption_at_10_per_μm_eV": 4.66, "direct_absorption_at_589_nm_per_μm": 0, "efficiency_of_an_ideal_solar_cell_0.5_μm_thick_by_direct_absorption_percent": 0.2}, "ground_state": {"method": "r²SCAN+rVV10", "program": "dft", "energy_above_hull_meV_per_atom": 300, "magnetic_order": "ferromagnetic", "kind_of_order_is_decided_in_this_method": false}, "notes_on_the_results": {"notes": ["Every transition is moved up by 1.52 eV, which makes the least direct gap 3.26 eV, as in HSE06. That is also its band gap.", "The transition across r²SCAN+rVV10's least direct gap, at the zone-boundary point k = (0, 0.5, 0.5), is forbidden or nearly so: its Kane energy 2|p|²/m is under 0.01 eV. The first transition at that point whose mean Kane energy is 1 eV or more lies 2.73 eV higher.", "Direct absorption that is under 1 per μm, but can still matter in a thick piece, begins at the least direct gap of 3.26 eV.", "Some polarisation reaches 1 per μm at 3.95 eV, but from 4.03 to 4.20 eV none does, and only at 5.66 eV do they all. The first polarisation lies at 40° from a and the last at 50° from c, 48° apart. In between, the strongest absorption falls back to 0.13 per μm, at 4.95 eV.", "Up to 10 eV, the mean ε₂, smoothed by 0.1 eV, has 5 peaks, of which the lowest in energy and the most prominent are 0.56 at 4.7 eV, 5.5 at 6.4 eV, 4.4 at 7.0 eV and 1.4 at 8.2 eV.", "A weaker band lies below the main absorption, and the onset at 1 per μm may be either's.", "The remaining notes are on the crystal's structure and ground state.", "Its volume ends 6% smaller than in the measured structure from which it began. The calculation leaves out thermal and zero-point expansion.", "The magnetic order is undecided, since the lowest states are too close to rank with confidence. The spins lie 7.0 Å or more apart and hardly couple, so they would be paramagnetic at all but the lowest temperatures.", "The gap depends on the order: in r²SCAN+rVV10 and on the same k-points, another state, with opposed spins and no net moment, has a gap that is 0.08 eV wider."]}, "run_times": {"this_property": ["HSE06 single point with band energies (73 atoms, 12 k-points, bands at 6 k-points, spin-polarised): 62 s on 32 vCPUs (AMD EPYC).", "r²SCAN+rVV10 single point with independent-particle optics (73 atoms, 64 k-points, 305 bands, k·p interpolation between the k-points, spin-polarised): 6.7 min on 16 vCPUs (Intel Xeon).", "r²SCAN+rVV10 single point with independent-particle optics (73 atoms, 64 k-points, 1 k-point for the optics, 96 empty bands, spin-polarised): 2.7 min on 16 vCPUs (AMD EPYC).", "Together these used 3.1 vCPU-hours."]}}